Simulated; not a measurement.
{"formula": "HfMnGa5", "space_group": "P4/mmm", "property": "magnetic ground state among collinear orders", "method": {"name": "r²SCAN", "program": "dft", "known_error": "On metals of V to Ni other than oxides and halides in our tests, it told rightly whether a magnet has a net moment or is an antiferromagnet in 82 of 96, made strong magnets' net moments 14% too large on average, and gave moments to 13 of 22 that have no magnetic order. Its competing phases and elements may have used any of our builds. Put on one zero, their energies agreed within 0.13 meV per atom in nine of ten, but about one magnetic run in fifty ended in another state."}, "notes": ["The moments are spins alone, and a site's is that within a sphere whose radius is about 0.4 of its atom's shortest bond.", "The values with spin–orbit coupling rest on a further run, with no atom moved and the spins started along c. All the others leave it out.", "Plain r²SCAN's moments in the antiferromagnetic metals that we tested were about right where the measured ones are large, but 1 to 2 μB too high where those are about 2 μB or less. Plain r²SCAN also gives moments, small or large, to many metals that have no magnetic order."], "caution": "Some of these results are doubtful; see the notes after them.", "values": {"magnetic_order": "antiferromagnetic", "kind_of_order_is_decided_in_this_method": true, "net_moment_μB_per_formula_unit": 0.0, "site_moments_μB": {"Mn": [2.61, -2.61]}, "with_spin_orbit": {"sizes_of_spin_moments_μB": {"Mn": 2.55}}, "without_it_on_the_same_k_points": {"sizes_of_spin_moments_μB": {"Mn": 2.55}}, "list_of_orders": [{"order": "the ground state's order (spins opposed in all of the Mn–Mn pairs at 4.14 Å and all at 6.71 Å)", "energy_meV_per_magnetic_atom": -153}, {"order": "spins opposed in all of the Mn–Mn pairs at 4.14 Å and none at 6.71 Å", "energy_meV_per_magnetic_atom": -121}, {"order": "spins opposed in half of the Mn–Mn pairs at 4.14 Å and none at 6.71 Å", "energy_meV_per_magnetic_atom": -49}, {"order": "parallel spins", "energy_meV_per_magnetic_atom": 0}]}, "structure": {"cell": {"a": 4.144, "c": 6.706}, "sites": [["Hf", "1a", 0, 0, 0], ["Mn", "1b", 0, 0, 0.5], ["Ga", "1c", 0.5, 0.5, 0], ["Ga", "4i", 0, 0.5, 0.3005]], "relaxed_in": "r²SCAN", "starting_structure": "a calculated one from the Alexandria database"}, "ground_state": {"method": "r²SCAN", "program": "dft", "energy_above_hull_meV_per_atom": 37}, "notes_on_the_results": {"notes": ["By their coarse meshes of k-points, the list's energies can be several meV off.", "Spins are opposed in all of the Mn–Mn pairs at 4.14 Å and in none at 5.86 Å. The spins form alternating (111) layers, 2.7 Å apart.", "This is the lowest state found from 12 collinear starts. The list's distances and energies, per Mn, are from rougher runs with fewer k-points, on one structure close to the final one. With the two compared states relaxed and with the full k-points, this state lies 98 meV per Mn below parallel spins. The list leaves out further states, from +11.1 up."]}}